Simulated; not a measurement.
{"material": "amorphous Al₀.₈Zr₀.₂O₁.₆ on Si", "family": "amorphous insulators on silicon, germanium and other cubic channels", "design": {"channel": "Si", "host": "Al", "guest": "Zr", "share": 0.2, "nitrogen": 0}, "what": "one cell of amorphous Al₀.₈Zr₀.₂O₁.₆", "formula": "Al36Zr9O72", "method": "Quenched from the melt with the learned potential PET-MAD, which also gave the vibrations, and relaxed with its cell in r²SCAN (our DFT code). The gap with vibrations is from one snapshot, so its difference from the gap at rest is noisy. A gap is at Γ. It passes over one filled level for every 20 anions, and up to as many empty ones that are spread over fewer than ten atoms. Our DFT code is version 0.2.0, and VASP is version 6.6.1, in our patched build r10. PET-MAD gives forces in two ways, as the gradient of its energy and by a quicker direct prediction, which needn't agree with it. This cell was quenched with the gradient, and the glasses in the method's own check against measurements with the direct forces. The optical permittivity is from r²SCAN in VASP.", "check_against_measurements": {"summary": "This method failed its check, against internal photoemission from one group on 12 channels and photoemission from seven groups on silicon. Between channels, a change in the insulator's conduction edge over the channel's valence edge was 0.68 eV off (root mean square), where 0.5 was allowed and predicting no change gives 0.70. A change of insulator was 0.69 eV off for electrons, against 0.64, and 0.87 for holes, against 0.92. Without silica, both were about twice as far off as predicting no change. Against internal photoemission, the conduction edges of insulators other than silica lay 0.5 eV too low on silicon, on average, and 0.5 eV too high on germanium. Barriers for holes were 0.7 eV too high on average, and Al₂O₃'s and HfO₂'s on silicon 0.9 to 2.3 eV too high. Nine of the alloy channels weren't compared, SiGe among them. The channel's gap, which the barrier for electrons subtracts, is unchecked, as are the density, the permittivity and the bonds.", "properties": {}}, "caveats": ["By our own rule, a cell is partly crystallised if its cations' strongest Bragg peak is over half a perfect crystal's. Glassy ones have 0.15 to 0.4 of it, and some lie between.", "The hybrid's gaps of these glasses can miss those of real films by about 2 eV either way. Silica's is 9.9 eV against a measured 8.9 (Afanas'ev and Stesmans, 2000)."], "quench_ps": 13.8, "partly_crystallised": false, "density_g_cm3": 3.39, "optical_permittivity_zz": 2.941, "gap_ev": {"r2scan": 4.547, "hse06": 5.659, "dielectric_dependent_pbe0": 7.299, "dielectric_dependent_pbe0_with_vibrations": 6.749}, "cations": {"Al": {"anions_around": 4.5, "median_bond_angstrom": 1.805}, "Zr": {"anions_around": 6.667, "median_bond_angstrom": 2.139}}, "largest_force_left_ev_angstrom": 0.046, "structure_from_learned_potential": {"lattice_angstrom": [[11.31, 0.0, 0.0], [0.0, 11.31, 0.0], [0.0, 0.0, 11.31]], "sites_fractional": [["O", 0.7725, 0.0684, 0.3059], ["O", 0.2507, 0.5129, 0.52], ["O", 0.695, 0.3005, 0.5957], ["O", 0.017, 0.6518, 0.5706], ["Al", 0.3191, 0.7885, 0.4989], ["Al", 0.9658, 0.2843, 0.5288], ["Al", 0.777, 0.6882, 0.7326], ["Al", 0.0069, 0.7466, 0.7017], ["O", 0.0326, 0.7416, 0.2536], ["O", 0.7007, 0.6048, 0.0234], ["O", 0.1011, 0.5754, 0.3728], ["Al", 0.2596, 0.913, 0.9821], ["Zr", 0.2424, 0.9717, 0.7392], ["O", 0.2542, 0.0558, 0.9061], ["Al", 0.0784, 0.602, 0.1974], ["Al", 0.761, 0.7655, 0.3548], ["Al", 0.4753, 0.324, 0.0255], ["O", 0.758, 0.1115, 0.0225], ["O", 0.226, 0.1149, 0.4527], ["Al", 0.9489, 0.3235, 0.8595], ["O", 0.507, 0.4945, 0.5846], ["Al", 0.6742, 0.2053, 0.9303], ["O", 0.045, 0.4454, 0.1902], ["Al", 0.7084, 0.7426, 0.9589], ["O", 0.2401, 0.1062, 0.119], ["O", 0.6625, 0.7335, 0.8152], ["Al", 0.2098, 0.091, 0.2793], ["Zr", 0.3966, 0.0647, 0.4999], ["O", 0.1689, 0.8037, 0.4465], ["O", 0.6303, 0.3442, 0.999], ["O", 0.8686, 0.6704, 0.4056], ["O", 0.3817, 0.9118, 0.0759], ["O", 0.9282, 0.0087, 0.1302], ["Al", 0.8516, 0.5569, 0.509], ["O", 0.3992, 0.4594, 0.0379], ["O", 0.6096, 0.2919, 0.3428], ["O", 0.0186, 0.6428, 0.0498], ["O", 0.2884, 0.4009, 0.3138], ["O", 0.2365, 0.5832, 0.1948], ["Al", 0.6518, 0.4556, 0.5795], ["Al", 0.3442, 0.5961, 0.0825], ["Al", 0.1771, 0.1841, 0.9669], ["O", 0.9932, 0.1275, 0.4872], ["Zr", 0.7063, 0.1779, 0.4398], ["O", 0.297, 0.8352, 0.8499], ["O", 0.8615, 0.2654, 0.4035], ["O", 0.2049, 0.3209, 0.0482], ["O", 0.4492, 0.6873, 0.1562], ["Al", 0.2366, 0.2751, 0.4301], ["O", 0.9496, 0.8885, 0.4685], ["Al", 0.4527, 0.3365, 0.3174], ["Al", 0.3707, 0.5542, 0.6134], ["Zr", 0.7392, 0.9533, 0.1282], ["O", 0.1231, 0.8783, 0.0325], ["O", 0.3359, 0.7083, 0.6385], ["O", 0.6095, 0.1625, 0.7896], ["O", 0.563, 0.9487, 0.2235], ["O", 0.1368, 0.3173, 0.5455], ["Al", 0.5768, 0.9096, 0.3856], ["Al", 0.2579, 0.5559, 0.3597], ["O", 0.5113, 0.1441, 0.9853], ["Al", 0.4564, 0.1643, 0.8231], ["O", 0.6093, 0.7379, 0.3237], ["Al", 0.0263, 0.5988, 0.897], ["O", 0.5689, 0.0616, 0.4466], ["O", 0.4455, 0.2651, 0.1733], ["O", 0.7726, 0.4359, 0.1896], ["O", 0.7232, 0.4881, 0.4401], ["Al", 0.1788, 0.359, 0.196], ["O", 0.5257, 0.4859, 0.2889], ["O", 0.7124, 0.8727, 0.4606], ["O", 0.3933, 0.0926, 0.6978], ["Al", 0.9136, 0.382, 0.1436], ["Al", 0.823, 0.9218, 0.5606], ["O", 0.8531, 0.8089, 0.6637], ["O", 0.1966, 0.2691, 0.8218], ["Al", 0.7372, 0.1921, 0.7025], ["O", 0.0876, 0.0033, 0.3097], ["O", 0.3944, 0.257, 0.4443], ["O", 0.9077, 0.655, 0.8115], ["O", 0.4089, 0.3036, 0.8793], ["O", 0.9309, 0.2319, 0.1659], ["Al", 0.0934, 0.5183, 0.5233], ["Al", 0.501, 0.8306, 0.1292], ["Zr", 0.2652, 0.4258, 0.8949], ["Al", 0.2735, 0.6836, 0.798], ["Al", 0.9114, 0.1361, 0.0435], ["Al", 0.4949, 0.6391, 0.3025], ["O", 0.9736, 0.2841, 0.6969], ["O", 0.1182, 0.6774, 0.7937], ["O", 0.1453, 0.2394, 0.2942], ["Zr", 0.9795, 0.8243, 0.1051], ["Al", 0.1247, 0.2426, 0.6893], ["O", 0.2854, 0.9366, 0.5712], ["O", 0.4403, 0.8796, 0.4474], ["Al", 0.7304, 0.4606, 0.0331], ["O", 0.8139, 0.8324, 0.2283], ["O", 0.872, 0.3986, 0.9922], ["O", 0.3155, 0.5234, 0.7562], ["O", 0.0637, 0.4474, 0.8729], ["O", 0.7764, 0.0743, 0.6008], ["Al", 0.0255, 0.7381, 0.4165], ["Zr", 0.1034, 0.9789, 0.5111], ["O", 0.7578, 0.5634, 0.638], ["O", 0.2713, 0.619, 0.9501], ["O", 0.3709, 0.6599, 0.3938], ["Zr", 0.4186, 0.0837, 0.1404], ["O", 0.6182, 0.8465, 0.0354], ["O", 0.0158, 0.1908, 0.9436], ["Al", 0.6749, 0.4297, 0.3088], ["Zr", 0.9449, 0.1159, 0.3086], ["O", 0.9562, 0.4428, 0.5189], ["O", 0.3639, 0.0563, 0.3031], ["O", 0.8021, 0.249, 0.8353], ["O", 0.8316, 0.8381, 0.0004], ["O", 0.0903, 0.8801, 0.6796], ["O", 0.1347, 0.093, 0.6685]]}, "structure_after_r2scan": {"lattice_angstrom": [[11.461, 0.054, -0.062], [0.054, 11.206, -0.155], [-0.062, -0.155, 11.231]], "sites_fractional": [["O", 0.7713, 0.0673, 0.3023], ["O", 0.2512, 0.5125, 0.5183], ["O", 0.694, 0.3036, 0.5971], ["O", 0.0183, 0.6516, 0.5692], ["Al", 0.3201, 0.788, 0.4989], ["Al", 0.9629, 0.284, 0.53], ["Al", 0.7823, 0.6949, 0.7317], ["Al", 0.0097, 0.7478, 0.7019], ["O", 0.0294, 0.7407, 0.255], ["O", 0.7012, 0.6055, 0.0197], ["O", 0.1013, 0.573, 0.372], ["Al", 0.2537, 0.9126, 0.985], ["Zr", 0.2446, 0.9684, 0.7386], ["O", 0.2444, 0.0526, 0.907], ["Al", 0.0788, 0.6018, 0.1953], ["Al", 0.7619, 0.7635, 0.3524], ["Al", 0.4766, 0.3229, 0.0256], ["O", 0.7587, 0.1101, 0.0219], ["O", 0.2275, 0.1176, 0.4536], ["Al", 0.9474, 0.3236, 0.8612], ["O", 0.5089, 0.4985, 0.5837], ["Al", 0.6767, 0.2045, 0.9301], ["O", 0.045, 0.4447, 0.1878], ["Al", 0.7083, 0.7436, 0.9575], ["O", 0.2389, 0.1053, 0.1205], ["O", 0.6663, 0.7386, 0.8116], ["Al", 0.2094, 0.0904, 0.2806], ["Zr", 0.3967, 0.0652, 0.5008], ["O", 0.1696, 0.7999, 0.4459], ["O", 0.6298, 0.344, 0.0004], ["O", 0.8685, 0.668, 0.4042], ["O", 0.381, 0.9108, 0.0726], ["O", 0.9267, 0.0088, 0.1316], ["Al", 0.8514, 0.5557, 0.5071], ["O", 0.3989, 0.4596, 0.0396], ["O", 0.6075, 0.2906, 0.342], ["O", 0.0196, 0.6423, 0.0481], ["O", 0.2887, 0.4015, 0.3117], ["O", 0.235, 0.5857, 0.1955], ["Al", 0.6528, 0.46, 0.5801], ["Al", 0.3423, 0.5978, 0.0852], ["Al", 0.1732, 0.1852, 0.965], ["O", 0.9963, 0.1288, 0.4861], ["Zr", 0.7041, 0.1762, 0.4384], ["O", 0.2939, 0.8333, 0.8513], ["O", 0.8577, 0.2618, 0.4056], ["O", 0.2074, 0.321, 0.0481], ["O", 0.4476, 0.6896, 0.1591], ["Al", 0.2375, 0.2789, 0.4328], ["O", 0.9522, 0.8887, 0.4673], ["Al", 0.4513, 0.3379, 0.3193], ["Al", 0.3715, 0.5535, 0.6131], ["Zr", 0.7373, 0.9545, 0.13], ["O", 0.1209, 0.8755, 0.0363], ["O", 0.3358, 0.7088, 0.6395], ["O", 0.6119, 0.1631, 0.7877], ["O", 0.5628, 0.9474, 0.2262], ["O", 0.1368, 0.322, 0.5491], ["Al", 0.5775, 0.907, 0.3882], ["Al", 0.2567, 0.5575, 0.3598], ["O", 0.5097, 0.1428, 0.9835], ["Al", 0.4621, 0.1633, 0.8221], ["O", 0.6104, 0.736, 0.3271], ["Al", 0.0275, 0.5984, 0.8939], ["O", 0.5679, 0.0617, 0.4503], ["O", 0.4455, 0.2658, 0.1729], ["O", 0.7707, 0.4375, 0.1914], ["O", 0.7225, 0.487, 0.4401], ["Al", 0.1777, 0.3572, 0.1966], ["O", 0.5244, 0.4859, 0.2897], ["O", 0.7161, 0.875, 0.4592], ["O", 0.3941, 0.0892, 0.7], ["Al", 0.9118, 0.3835, 0.1465], ["Al", 0.8273, 0.9241, 0.5591], ["O", 0.8575, 0.814, 0.6639], ["O", 0.1969, 0.2676, 0.8229], ["Al", 0.7369, 0.1948, 0.7019], ["O", 0.0889, 0.0026, 0.3082], ["O", 0.3936, 0.2605, 0.4459], ["O", 0.9113, 0.6605, 0.8108], ["O", 0.4113, 0.3046, 0.8766], ["O", 0.9288, 0.2324, 0.1681], ["Al", 0.0944, 0.5147, 0.5223], ["Al", 0.5003, 0.8312, 0.1272], ["Zr", 0.2688, 0.4249, 0.8952], ["Al", 0.272, 0.6808, 0.7989], ["Al", 0.9107, 0.1343, 0.0429], ["Al", 0.4943, 0.6405, 0.3045], ["O", 0.9731, 0.2827, 0.697], ["O", 0.1192, 0.6736, 0.7917], ["O", 0.1449, 0.2412, 0.2962], ["Zr", 0.9777, 0.8237, 0.1065], ["Al", 0.1236, 0.2433, 0.6893], ["O", 0.2857, 0.9373, 0.5669], ["O", 0.4422, 0.8783, 0.449], ["Al", 0.7302, 0.4607, 0.0336], ["O", 0.8122, 0.8302, 0.2267], ["O", 0.8707, 0.3991, 0.9946], ["O", 0.3162, 0.5207, 0.7548], ["O", 0.0601, 0.4451, 0.8724], ["O", 0.7795, 0.0775, 0.5983], ["Al", 0.0257, 0.7347, 0.4181], ["Zr", 0.1062, 0.9786, 0.5091], ["O", 0.7613, 0.5664, 0.6377], ["O", 0.2702, 0.6185, 0.9515], ["O", 0.3712, 0.659, 0.3951], ["Zr", 0.4152, 0.0842, 0.1398], ["O", 0.6165, 0.8462, 0.0352], ["O", 0.0139, 0.1902, 0.9448], ["Al", 0.6716, 0.4279, 0.3078], ["Zr", 0.9439, 0.1143, 0.3082], ["O", 0.9566, 0.442, 0.5148], ["O", 0.3634, 0.0562, 0.3026], ["O", 0.8027, 0.2489, 0.8362], ["O", 0.8295, 0.839, 0.0005], ["O", 0.0944, 0.8789, 0.679], ["O", 0.1384, 0.0926, 0.667]]}, "run_times": ["r²SCAN and HSE06 on the channel's crystal in our DFT code (8 atoms): 26 s on 16 vCPUs (Intel Xeon).", "melt and quench of the insulator on the channel with PET-MAD, 10 runs (234 atoms): 627 to 1,438 s each on 16 vCPUs (AMD EPYC, Intel Xeon).", "r²SCAN relaxation of the stack in our DFT code, 10 runs (234 atoms): 113 to 273 s each on 16 vCPUs (AMD EPYC, Intel Xeon).", "melt, quench and vibrations of the glass with PET-MAD, on its energy's gradient, 6 runs (117 atoms): 4,792 to 5,523 s each on 4 vCPUs (AMD EPYC).", "r²SCAN relaxation of the glass in our DFT code, 6 runs (117 atoms): 91 to 323 s each on 16 vCPUs (AMD EPYC, Intel Xeon).", "levels of the glass in our DFT code, once with HSE06 and twice with dielectric-dependent PBE0, 6 runs (117 atoms): 148 to 467 s each on 16 vCPUs (AMD EPYC, Intel Xeon)."]}